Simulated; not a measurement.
{"film": "amorphous In–Ga oxide (In:Ga = 1:2)", "defect": "one added H", "method": "Plane-wave PAW DFT in VASP 6.6.1, with the potentials In_d, Ga_d_GW, Zn, O and H, at 450 eV, in a periodic amorphous cell of about 72 metal atoms, made self-consistent at the one k-point (¼, ¼, ¼). Each run begins with a rough one in PBEsol, which in a charged cell gives a BRMIX warning, as it starts from neutral atoms. Every run is a single point at a structure that r²SCAN relaxed in our DFT code, in a cell that a learned potential had quenched. A defect's structure is a minimum from a search about one site. It needn't be the lowest there, nor its charge the stable one. The cell has one defect for about 100 O, and a uniform background cancels any charge. Its O are matched to the perfect film's by the least movement, which also names any vacant site, and a distance from the defect is from the nearest of that site and its H. r²SCAN and LAK are meta-GGAs, and HSE06 is a screened hybrid. A quadrupole coupling, as NMR sees it, is C_Q = eQV_zz/h, where V_zz is the largest principal value in size of the electric field gradient at the nucleus, with the atoms at rest and no spin. η is that tensor's asymmetry, from 0 to 1, and near 1 the sign of C_Q means little. Q is 2.85783 for ²H, −25.58 for ¹⁷O, 772 for ¹¹⁵In, 107 for ⁷¹Ga and 122 for ⁶⁷Zn, in mb (Pyykkö, Mol. Phys. 116, 1328, 2018), the last good to 8%. The cores are frozen, so their polarisation is left out. The atoms described are any H, any hydroxyl's O, the nearest metal to any H on metal and, where electrons are trapped, the nearby metal or pair of metals whose spheres gain most s electrons in r²SCAN. Beside an H, those must also match the metals that hold the electrons in our DFT code. If that leaves no O or no metal, the most changed one is added, which is that within 4 Å whose 1s level the defect moves most, up or down. In, Ga and Zn count as bonded to O within 2.65, 2.35 and 2.5 Å, and to H within 2.45, 2.2 and 2.25, and H to O within 1.3.", "film's_making": "The film is modelled by 8 cubic, periodic and stoichiometric cells of 180 atoms, with no surface and no hydrogen of their own. A learned potential cooled each from a melt, at 10 K/ps from 1,900 to 700 K, at no pressure. r²SCAN relaxed the cells to zero pressure, though a cube keeps a shear stress of about 1 GPa, and aged them: it put a vacancy (neutral, and +2) or a proton at each O, or a hydride beside each metal atom, relaxed, undid that and relaxed again, and kept any form that was over 0.04 eV lower with no O–O or metal–metal bond. A wider search can still find lower ones. A sputtered or ALD film isn't made so, and its structure may differ.", "known_errors": "Against PySCF's r²SCAN with all electrons in 11 small molecules, the gradients at In, Ga and Zn were on average 10 to 12% too small with the usual potentials, and 2 to 4% with semicore ones, which free the next s and p shells. With either they were about 4% too small at O, and 3% too large at H. In four cells of amorphous InGaZnO₄, semicore potentials raised In's by 10%, Ga's by 9% and Zn's by 4%. No value here is corrected for that. In five defects' cells with the usual potentials, a cutoff of 600 eV or four k-points moved an element's in r²SCAN by under 1% on average. No larger cell was tried, and no second code has repeated a film.", "lab_check": "Against seven measured couplings of Zn, Ga and O in crystalline oxides and hydroxides, r²SCAN's median miss was 20%, which misses our bar of 15%, LAK's 20% and HSE06's 18%. r²SCAN's were 20 to 26% too small at three Ga, 43% at the one Zn, and up to 17% too large at three O. With semicore potentials, which we tried afterwards, its median miss was 18%. We found none at In or H, or in a film.", "series": "Quadrupole couplings: added H atoms in amorphous In–Ga oxide (In:Ga = 1:2)", "cell": {"name": "cell 4, site 116", "atoms_with_no_defect": "In24 Ga48 O108", "side_Å": 13.1, "film's_density_g/cm³": 5.82}, "charge": "−1", "hydrogen_is": "H on metal", "atoms_within_4_Å_of_the_defect_or_described_below,_by_their_numbers_in_this_cell,_xyz_in_Å": "H 180: 0.00 0.00 0.00; In 22: -1.31 1.25 -0.12; In 18: -0.01 -1.70 0.74; O 171: 1.82 0.67 -1.20; O 158: -1.71 -1.74 -0.60; O 116: -0.71 1.61 1.88; Ga 40: 1.47 -0.98 -1.97; O 95: 2.16 -0.57 1.67; O 121: 1.49 -2.31 -0.66; O 117: -1.53 0.73 -2.35; O 109: -0.03 2.81 -0.89; O 79: -0.71 -1.12 2.69; Ga 31: 2.89 0.72 0.48; Ga 36: -1.63 -1.11 -2.33; Ga 25: 1.35 2.28 -1.98; O 128: 2.10 2.47 0.70; O 129: 0.02 -1.75 -2.88; Ga 69: 0.75 2.71 1.95; Ga 24: -0.17 0.56 3.42; O 102: -3.14 -0.37 1.49; O 91: -3.23 1.85 -0.39; O 143: -0.15 -3.54 1.79", "about_this_form": ["This form came from a search for H on metal, which usually isn't the lowest at this charge: in r²SCAN a hydroxyl beside a metal–metal bond is often lower.", "The film doesn't go back once this defect is undone, so its changes include a lasting rearrangement."], "nuclei": [{"nucleus": "²H of atom 180", "is": "an H on metal", "neighbours_(and_how_many_O_each_metal_has)": "In at 1.81 Å (4 O), In at 1.86 Å (5 O); nearest O at 2.28 and 2.51 Å", "C_Q_MHz": {"r²SCAN": 0.069, "LAK": 0.071, "HSE06": 0.071}, "η": {"r²SCAN": 0.21, "LAK": 0.21, "HSE06": 0.2}}, {"nucleus": "¹⁷O of atom 158", "is": "the most changed O within 4 Å", "neighbours_(and_how_many_O_each_metal_has)": "Ga at 1.84 Å (4 O), In at 2.10 Å (6 O), In at 2.16 Å (5 O)", "from_the_defect_Å": 2.51, "in_the_perfect_film": "Ga at 1.93 Å (4 O), In at 2.17 Å (5 O), In at 2.25 Å (5 O), In at 2.37 Å (6 O)", "moved_from_there_Å": 0.74, "in_the_perfect_film_in_r²SCAN": {"C_Q_MHz": 2.56, "η": 0.78}, "C_Q_MHz": {"r²SCAN": 5.12, "LAK": 4.75, "HSE06": 5.33}, "η": {"r²SCAN": 0.48, "LAK": 0.53, "HSE06": 0.45}}, {"nucleus": "¹¹⁵In of atom 22", "is": "the nearest metal to an H on metal", "neighbours": "O at 2.04, 2.12, 2.15 and 2.30 Å; H at 1.81 Å; nearest metal Ga at 3.25 Å", "from_the_defect_Å": 1.81, "in_the_perfect_film": "O at 2.05, 2.09, 2.14, 2.25 and 2.25 Å; nearest metal Ga at 3.04 Å", "moved_from_there_Å": 0.23, "in_the_perfect_film_in_r²SCAN": {"C_Q_MHz": -156, "η": 0.48}, "C_Q_MHz": {"r²SCAN": -303, "LAK": -302, "HSE06": -315}, "η": {"r²SCAN": 0.51, "LAK": 0.51, "HSE06": 0.51}}], "other_atoms_within_4_Å": {"columns": "the atom (and its neighbours), its distance from the defect in Å, C_Q in MHz in the perfect film in r²SCAN, the same here in r²SCAN, LAK and HSE06, and η here in r²SCAN", "rows": ["In 18 (5 O and 1 H, was 5 O) 1.86 -252 223 224 234 0.68", "O 171 (Ga3) 2.28 3.66 6.74 6.47 6.88 0.25", "O 116 (InGa2) 2.58 4.87 5.04 4.69 5.24 0.34", "Ga 40 (4 O) 2.64 19.0 19.1 19.1 19.6 0.80", "O 95 (In2Ga2) 2.79 3.33 -2.96 -2.85 -3.04 0.52", "O 121 (In3Ga, was In2Ga) 2.83 4.20 3.05 2.86 3.20 0.42", "O 117 (InGa2) 2.90 5.21 5.25 4.94 5.44 0.76", "O 109 (InGa2) 2.94 5.23 5.53 5.26 5.71 0.29", "O 79 (In3Ga) 3.00 -2.94 3.15 3.03 3.25 0.68", "Ga 31 (5 O) 3.01 9.8 7.4 7.4 7.6 0.69", "Ga 36 (4 O) 3.05 20.5 11.7 11.5 12.0 0.97", "Ga 25 (4 O) 3.31 19.0 15.6 15.6 16.0 0.60", "O 128 (Ga3) 3.31 3.90 5.00 4.81 5.10 0.65", "O 129 (InGa2) 3.38 5.03 5.05 4.77 5.15 0.17", "Ga 69 (4 O) 3.42 18.7 19.7 19.9 20.6 0.26", "Ga 24 (5 O) 3.47 16.9 11.4 11.5 11.7 0.14", "O 102 (In3) 3.49 4.27 2.84 2.60 3.04 0.69", "O 91 (In2Ga) 3.75 5.21 5.24 4.84 5.50 0.38", "O 143 (In2Ga) 3.97 3.28 3.30 3.10 3.45 0.58"]}, "run_times": ["r²SCAN ground state, with core levels and field gradients, in VASP, 2 runs (180 to 181 atoms): 738 to 778 s each on 16 vCPUs (AMD EPYC, Intel Xeon).", "LAK ground state, with core levels and field gradients, in VASP (181 atoms): 842 s on 16 vCPUs (AMD EPYC).", "HSE06 ground state, with core levels and field gradients, in VASP (181 atoms): 3,193 s on 16 vCPUs (Intel Xeon)."]}